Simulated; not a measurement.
{"formula": "ZnAlAsS", "space_group": "R3m", "property": "point defect", "of": {"defect": "As on S's site"}, "method": {"name": "r²SCAN supercell at one k-point, searched from several starting structures in PBEsol, corrected for its size, and set against HSE06's band edges", "program": "VASP 6.6.1, with our DFT code for the band edges and the permittivity, and pydefect 0.10.1 for the correction", "known_error": "This sort of defect wasn't checked systematically, but donors' levels deeper than 0.1 eV were 0.4 eV from measured ones on average, and anion vacancies' 0.6 eV, and localised holes were up to 0.8 eV too deep; formation energies were 0.5 eV off for Schottky and Frenkel pairs, nearly all in halides, and a like calculation of neutral oxygen vacancies was 0.8 eV off."}, "notes": ["Charges from +1 to −1 were calculated, in a supercell of 48 atoms whose images lie 10.4 Å apart. There, at one mean-value k-point, away from Γ, VASP relaxed nine defect structures with PBEsol, and then, with r²SCAN, the best at each charge that the defect held. A relaxation stops, often at its first step in the second functional, once it is predicted to gain under 4 meV more in the first or 8 meV in the second, and that gain is counted. One that runs out of steps may have up to 50 meV left. The size correction (after Kumagai and Oba) uses a static permittivity of 9.5 to 9.9 by axis.", "Only the nearest neighbours are listed, so longer bonds may be left out.", "The remaining notes are on the crystal's structure and ground state.", "The gap in r²SCAN is typically 20 to 30% too narrow, by our tests."], "caution": "Some of these results are doubtful; see the notes after them.", "values": {"host_band_gap_eV": 2.27, "stable_charges": [0, -1], "further_charges_may_be_stable": true, "transition_levels": [{"charges": "0/-1", "above_valence_band_eV": 0.31, "below_conduction_band_eV": 1.96}], "formation_energy_with_fermi_level_at_valence_band_top_eV": {"+1": 1.65, "0": 0.84, "-1": 1.15}, "formation_energy_with_fermi_level_in_mid_gap_eV": 0.01, "growth_for_these_energies": {"favours_the_defect": "most", "chemical_potentials_from_elements_at_0_K_eV": {"As": -0.23, "S": -1.75}, "in_equilibrium_with": ["solid ZnS from the Materials Project", "solid Zn₃As₂ from the Materials Project", "solid ZnAs₂ from the Materials Project"]}, "opposite_growth": {"chemical_potentials_from_elements_at_0_K_eV": {"As": -0.97, "S": -1.96}, "in_equilibrium_with": ["elemental Zn", "solid AlAs from the Materials Project", "solid ZnS from the Materials Project", "solid ZnAl₂S₄ from the Materials Project"], "adds_to_formation_energy_eV": 0.52}, "unpaired_electrons": {"0": 1, "-1": 0}}, "structure": {"cell": {"a": 3.932, "c": 19.068}, "sites": [["Zn", "3a", 0, 0, 0], ["Al", "3a", 0, 0, 0.4972], ["As", "3a", 0, 0, 0.8733], ["S", "3a", 0, 0, 0.3762]], "relaxed_in": "r²SCAN", "starting_structure": "a calculated one from the Alexandria database"}, "ground_state": {"method": "r²SCAN", "program": "our DFT code", "energy_above_hull_meV_per_atom": 3, "magnetic_order": "none"}, "notes_on_the_results": {"notes": ["Aligned by the mean electrostatic potential, HSE06's valence-band top lies 0.27 eV below r²SCAN's, and its conduction-band bottom 0.19 eV above r²SCAN's, whose gap is 1.81 eV with the supercell's settings. Unless it is said below, a deep level stays put while those edges move, so its depth changes by that edge's shift.", "At the level (0/−1) the hole is localised on a pair of As that were 3.90 Å apart, though it is at the point of spreading. Its energy is taken from the orbital that it empties, in the distorted cell with that orbital filled, since r²SCAN would spread it out, and moves with the valence-band top from r²SCAN to HSE06. In our tests holes that spread this far over their neighbours came out 0.2 to 0.3 eV too deep in a cell of the usual size. So this acceptor may really be shallow. It isn't known whether the defect can turn positive, since no starting structure put a second hole into the first one's distortion.", "At a charge of −1, it has 1 Al at 2.37 Å and 3 Zn at 2.39 Å, where S had 1 Al at 2.31 Å and 3 Zn at 2.41 Å. At a charge of 0 the defect has the localised hole. It is shared by two As, which close from 3.90 to 3.72 Å and hold 29% and 14% of its orbital.", "These energies put the crystal 3 meV per atom above its competing phases of other formulas, which is within the functional's error, so it is taken as level with them, which narrows the chemical potentials' range or fixes them.", "The following capture's numbers are only for information, and aren't settled, since the carrier is loosely trapped, and in GaN such a one's emission came out 0.8 eV too low. At a charge of 0 the defect can capture an electron from the conduction-band bottom, which frees 1.96 eV. The atoms then move, by 2.5 amu^½ Å in mass-weighted distance, and give 0.40 eV to phonons, so the emission peaks at 1.56 eV. Of that relaxation, 0.10 eV is the correction for the cell's size, mostly for the ions' polarisation beyond it. The motion and its forces are only those within the cell. By the forces that set off that motion, the phonons' mean energy is 33 meV, and so the Huang–Rhys factor is 12. That makes the band 0.27 eV wide at half its height in the cold, and 0.36 eV at 300 K. The two states' parabolas cross 1.5 eV up, which is the classical barrier to capture without light. Any error in HSE06's gap passes into these energies.", "With the Fermi level less than 1.12 eV below the conduction-band bottom its energy is below zero, so it would form until it had pushed the Fermi level back."]}, "run_times": {"this_property": ["Our DFT code, r²SCAN single point (4 atoms, 108 k-points): 5 s on 4 vCPUs (AMD EPYC).", "Our DFT code, HSE06 single point (4 atoms, 108 k-points): 8 s on 16 vCPUs (AMD EPYC).", "Our DFT code, r²SCAN single point with band energies (4 atoms, 256 k-points, bands at 4 k-points): 6 s on 4 vCPUs (AMD EPYC).", "Our DFT code, r²SCAN DFPT Γ-point phonons, permittivity and Born charges with their ground state (4 atoms, 196 k-points, further k-points of its own for the field's response): 27 s on 4 vCPUs (AMD EPYC).", "pydefect, finite-size charge corrections, 12 runs: 2 to 3 s each on 4 vCPUs, summing to 29 s.", "Its runs, timed or not, include those on the perfect crystal, and any on an element, but not those behind its hull of competing phases."]}}